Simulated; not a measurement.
{"material": "amorphous Hf₄₆La₃₄Al₂₀ oxynitride with 12% N", "family": "amorphous high-κ oxides", "design": {"base": "Hf", "second": "La", "second_percent": 34, "third": "Al", "third_percent": 20, "fourth": null, "fourth_percent": 0, "nitrogen": 12}, "nominal_atomic_percent": {"Al": 7.6, "Hf": 17.48, "La": 12.92, "N": 7.44, "O": 54.57}, "method": "One cell of this glass, which learned potentials quenched from the melt and DFT then relaxed. One cell's values scatter about the glass's. Springs kept the hot anions from pairing. So fast a quench leaves more disorder than a real glass has, and the composition may really crystallise or unmix. VASP then calculated the cells in r²SCAN+rVV10 at one k-point, without spin. A cell counts as relaxed if no force is over 0.15 eV/Å. A learned potential proposes how the ions follow a strain or a field, and directions in which it slides are pinned. That can leave one cell's modulus a fifth too high. The moduli are Voigt's averages, an upper bound. Neighbours are counted within 1.32 times the cation's usual distance to its three nearest anions, and their means are over the cations. The mean bond length averages each kind of bond's median. The formation energy is from the elements' crystals and molecules, whose runs had their own cutoff and k-meshes, with no correction. The electrons' responses are plain r²SCAN's. The spectrum is of independent electrons on a finer mesh, with the empty bands raised by HSE06's shift. Tauc's line is fitted where α is 30,000 to 200,000 per cm, and no gap is given where it ends well below the cells' lowest transitions. The index is at 633 nm, from ε∞ in a finite field, with that spectrum's dispersion.", "check_against_measurements": {"summary": "Against measurements on dense films and bulk glasses of oxides and oxynitrides, this method's mean error, and its root-mean-square error in a change, were: density 1% low and 5% (45 cases); Young's modulus 18% low and 21% (29 cases); index 1% high and 3% (34 cases); dielectric constant κ 3% low and 37% (76 cases); Tauc gap 13% low and 23% (31 cases, and 1 with no value). Over amorphous materials of all sorts, they were 1% high and 2% for 50 bond lengths, and 1% high and 13% for 53 coordination numbers. No formation energy or thermal conductivity was compared.", "properties": {"density": {"bar": "met", "least_change_taken_as_resolved": "12%"}, "Young's modulus": {"bar": "missed, with an error in a change of 21% (23% among films), against a bar of 11% and 64% for predicting no change", "least_change_taken_as_resolved": "26%"}, "refractive index": {"bar": "missed, with an error in a change of 4.1% among films, against a bar of 3.5% and 19% for predicting no change", "least_change_taken_as_resolved": "7%"}, "dielectric constant κ": {"bar": "missed, with an error in a change of 37% (45% among films), against a bar of 15% and 90% for predicting no change", "least_change_taken_as_resolved": "57%"}, "Tauc gap": {"bar": "missed, with an error in a change of 23%, against a bar of 9% and 39% for predicting no change", "least_change_taken_as_resolved": "26%"}, "mean bond length": {"bar": "missed, with an error in a change of 2.7% among films, against a bar of 2% and 22% for predicting no change", "least_change_taken_as_resolved": "4%"}, "mean coordination number": {"bar": "missed, with an error in a change of 13% (15% among films), against a bar of 10% and 69% for predicting no change", "least_change_taken_as_resolved": "17%"}}}, "known_limit": "In the comparison with measurements, five of nine films with much La or Zr had a calculated κ of 1.6 to 1.8 times the measured one, though two of LaLuO₃ had a third too little. So a rise in κ that comes from adding either may not be real.", "atoms_in_the_cell": {"Al": 7, "Hf": 18, "La": 13, "N": 8, "O": 54}, "density_g_per_cm3": 7.43, "youngs_modulus_gpa": 126.663, "mean_coordination": 5.974, "mean_bond_length_angstrom": 2.225, "formation_energy_ev_per_atom": -3.336, "static_dielectric_constant": 21.716, "refractive_index": 2.118, "tauc_gap_ev": 3.99, "bulk_modulus_gpa": 125.316, "shear_modulus_gpa": 47.562, "electronic_dielectric_constant": 4.319, "hse06_gap_between_levels_at_gamma_ev": 3.881, "failures": [], "structure_from_the_learned_potential": {"cubic_cell_side_angstrom": 11.177, "positions_angstrom": {"Al": [[3.775, 5.361, 3.543], [9.842, 2.856, 3.456], [3.897, 10.532, 2.179], [9.303, 4.248, 6.288], [1.761, 2.526, 10.896], [0.953, 3.306, 5.297], [5.048, 5.023, 9.077]], "Hf": [[0.472, 8.04, 10.083], [3.11, 1.889, 7.803], [2.391, 5.409, 11.158], [0.863, 4.344, 2.606], [1.987, 8.179, 2.3], [4.74, 7.891, 4.632], [7.294, 6.871, 6.558], [10.351, 1.646, 7.818], [9.462, 8.526, 1.342], [7.587, 2.818, 9.35], [10.566, 4.673, 10.2], [4.741, 1.703, 4.304], [7.933, 6.702, 10.143], [8.922, 9.891, 7.782], [10.213, 7.15, 7.502], [7.808, 1.805, 5.626], [7.642, 2.163, 1.935], [5.031, 4.492, 6.027]], "La": [[8.372, 9.946, 4.305], [5.235, 7.343, 1.004], [4.748, 2.865, 0.71], [0.871, 0.246, 2.859], [1.877, 5.372, 7.387], [6.361, 10.812, 10.375], [9.908, 0.467, 0.101], [4.34, 7.957, 8.661], [7.729, 5.673, 3.199], [1.506, 9.35, 6.57], [2.641, 10.702, 10.403], [5.406, 10.596, 6.808], [10.851, 7.004, 4.356]], "N": [[9.184, 6.017, 6.066], [4.232, 8.844, 2.872], [8.248, 7.531, 8.301], [6.54, 8.391, 5.405], [0.458, 2.489, 3.74], [0.079, 6.092, 8.948], [0.825, 7.239, 6.428], [9.147, 0.449, 6.466]], "O": [[10.703, 8.952, 8.432], [3.78, 6.012, 5.253], [5.824, 1.593, 2.577], [9.603, 0.167, 9.03], [3.81, 11.155, 8.424], [1.002, 1.105, 0.352], [3.876, 1.108, 6.077], [8.771, 3.48, 4.797], [9.663, 2.411, 1.703], [4.283, 3.771, 7.836], [6.639, 5.376, 5.277], [8.509, 4.821, 9.956], [4.72, 9.064, 10.518], [6.985, 9.86, 8.318], [7.567, 7.186, 0.98], [1.128, 1.168, 7.912], [0.085, 7.682, 2.091], [2.288, 3.454, 1.161], [0.37, 5.116, 0.711], [3.34, 0.577, 3.346], [2.259, 10.02, 1.529], [5.997, 2.789, 5.65], [8.211, 9.907, 0.391], [2.302, 3.204, 6.383], [3.798, 8.779, 6.265], [4.154, 3.687, 3.976], [2.12, 8.722, 8.945], [5.234, 6.314, 3.16], [5.892, 6.494, 9.97], [8.528, 1.39, 3.702], [7.518, 1.696, 11.153], [6.993, 3.957, 1.856], [10.871, 3.432, 6.592], [2.108, 7.403, 0.204], [4.221, 5.157, 0.647], [3.37, 5.803, 9.322], [2.402, 5.961, 2.543], [1.344, 9.028, 4.045], [6.407, 0.392, 4.968], [5.928, 3.755, 9.952], [9.538, 8.852, 6.061], [5.615, 5.918, 7.522], [9.942, 2.718, 9.559], [1.327, 3.886, 9.855], [11.108, 9.559, 0.007], [9.993, 10.318, 2.46], [9.826, 7.249, 10.879], [6.615, 1.348, 8.57], [4.471, 0.214, 0.721], [1.148, 4.928, 4.578], [3.192, 2.01, 10.01], [10.107, 4.732, 3.003], [8.815, 7.893, 3.211], [8.391, 3.123, 7.363]]}}, "structure_relaxed_by_dft": {"cubic_cell_side_angstrom": 11.139, "positions_angstrom": {"Al": [[3.719, 5.357, 3.609], [9.811, 2.856, 3.409], [3.906, 10.523, 2.173], [9.259, 4.213, 6.253], [1.743, 2.506, 10.865], [0.929, 3.27, 5.286], [5.039, 5.018, 9.036]], "Hf": [[0.49, 8.008, 10.067], [3.074, 1.856, 7.778], [2.356, 5.39, 11.057], [0.88, 4.341, 2.603], [1.994, 8.156, 2.296], [4.736, 7.876, 4.625], [7.311, 6.858, 6.541], [10.282, 1.59, 7.774], [9.428, 8.486, 1.341], [7.561, 2.786, 9.288], [10.517, 4.64, 10.167], [4.721, 1.708, 4.284], [7.905, 6.681, 10.119], [8.853, 9.781, 7.79], [10.235, 7.104, 7.504], [7.777, 1.8, 5.567], [7.609, 2.185, 1.902], [5.051, 4.479, 6.014]], "La": [[8.345, 9.917, 4.302], [5.198, 7.289, 1.01], [4.725, 2.863, 0.683], [0.863, 0.204, 2.892], [1.933, 5.344, 7.312], [6.34, 10.768, 10.344], [9.872, 0.471, 0.097], [4.366, 7.974, 8.624], [7.722, 5.682, 3.192], [1.525, 9.406, 6.621], [2.627, 10.661, 10.38], [5.414, 10.609, 6.776], [10.855, 7.021, 4.366]], "N": [[9.196, 5.989, 6.062], [4.251, 8.837, 2.87], [8.257, 7.529, 8.292], [6.531, 8.384, 5.391], [0.462, 2.476, 3.71], [0.158, 6.076, 8.959], [0.857, 7.254, 6.432], [9.075, 0.401, 6.422]], "O": [[10.667, 8.926, 8.425], [3.766, 6.003, 5.309], [5.776, 1.665, 2.539], [9.476, 0.146, 8.997], [3.771, 11.068, 8.371], [0.99, 1.09, 0.357], [3.857, 1.121, 6.056], [8.738, 3.477, 4.745], [9.623, 2.459, 1.647], [4.25, 3.776, 7.799], [6.658, 5.365, 5.269], [8.474, 4.805, 9.86], [4.688, 9.03, 10.525], [6.876, 9.734, 8.318], [7.546, 7.167, 0.989], [1.09, 1.044, 7.842], [0.096, 7.667, 2.08], [2.281, 3.45, 1.149], [0.365, 5.092, 0.706], [3.321, 0.594, 3.331], [2.278, 9.987, 1.531], [5.984, 2.77, 5.633], [8.183, 9.848, 0.35], [2.235, 3.15, 6.412], [3.8, 8.782, 6.255], [4.112, 3.69, 4.025], [2.121, 8.708, 8.937], [5.184, 6.285, 3.192], [5.878, 6.466, 9.947], [8.5, 1.393, 3.641], [7.467, 1.693, 11.093], [6.985, 3.989, 1.816], [10.798, 3.359, 6.565], [2.117, 7.377, 0.222], [4.175, 5.151, 0.61], [3.367, 5.801, 9.255], [2.383, 5.974, 2.592], [1.341, 9.051, 4.031], [6.368, 0.401, 4.875], [5.906, 3.732, 9.886], [9.497, 8.786, 6.054], [5.658, 5.89, 7.508], [9.879, 2.679, 9.512], [1.293, 3.835, 9.802], [11.087, 9.536, 0.014], [9.929, 10.278, 2.436], [9.805, 7.2, 10.846], [6.581, 1.311, 8.489], [4.464, 0.251, 0.716], [1.173, 4.9, 4.605], [3.161, 1.992, 9.954], [10.092, 4.744, 2.996], [8.808, 7.854, 3.211], [8.333, 3.089, 7.307]]}}, "run_times": ["melt and quench on the learned potential PET-MAD-S 1.6 (with VASP's single points, to correct its pressure), 6 runs (100 atoms): 7,137 to 9,161 s each on 4 vCPUs (AMD EPYC).", "r²SCAN+rVV10 relaxation in VASP, 6 runs (100 atoms): 423 to 1,418 s each on 16 vCPUs (AMD EPYC, Intel Xeon).", "r²SCAN response to a field in VASP, 4 runs (100 atoms): 1,482 to 2,861 s each on 16 vCPUs (AMD EPYC, Intel Xeon).", "r²SCAN+rVV10 force constants in VASP, 4 runs (100 atoms): 850 to 1,511 s each on 16 vCPUs (AMD EPYC).", "r²SCAN+rVV10 elastic constants in VASP, with no result: 3,236 s on 16 vCPUs (Intel Xeon).", "HSE06 levels in VASP, 4 runs (100 atoms): 376 to 821 s each on 16 vCPUs (AMD EPYC, Intel Xeon).", "r²SCAN optical spectrum in VASP, 4 runs (100 atoms): 814 to 1,515 s each on 16 vCPUs (AMD EPYC).", "r²SCAN+rVV10 elastic constants in VASP, 5 runs (100 atoms): 1,217 to 1,998 s each on 16 vCPUs (AMD EPYC, Intel Xeon)."]}